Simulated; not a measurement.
{"formula": "EuGa2Se4", "space_group": "Fddd", "property": "relaxed structure and ground state", "method": {"name": "r²SCAN+rVV10", "program": "dft", "in_general": "The crystal is relaxed with density functional theory in a plane-wave PAW code, using r²SCAN+rVV10, with spin. That is r²SCAN, a meta-GGA functional, with the nonlocal rVV10 term for dispersion forces. DFT starts from a learned potential's guess (PET-MAD or PET-OMat) where that lies near the starting structure, and from the starting structure too where the guess goes far. A few collinear magnetic orders are tried wherever a moment survives, and the relaxation keeps the starting symmetry unless such an order lowers it. All this is at 0 K, for perfectly ordered crystals, without zero-point energy, spin–orbit coupling or a Hubbard U.", "caveats": ["r²SCAN can make the volume of a compound of divalent Eu 5% too small. It also binds trivalent Eu too weakly, by about 0.6 eV for each Eu atom beyond its usual error, in our test against measurement."]}, "notes": ["r²SCAN can make the volume of a compound of divalent Eu 5% too small. It also binds trivalent Eu too weakly, by about 0.6 eV for each Eu atom beyond its usual error, in our test against measurement."], "caution": "Some of these results are doubtful; see the notes after them.", "structure": {"origin_choice": 2, "cell": {"a": 12.751, "b": 21.216, "c": 21.424}, "sites": [["Eu", "8a", 0.125, 0.125, 0.125], ["Eu", "8b", 0.125, 0.125, 0.625], ["Eu", "16g", 0.125, 0.125, 0.373], ["Ga", "32h", 0.084, 0.3045, 0.2497], ["Ga", "32h", 0.1235, 0.2608, 0.7506], ["Se", "32h", 0.0013, 0.2501, 0.3362], ["Se", "32h", 0.0014, 0.2503, 0.6643], ["Se", "32h", -0.0005, 0.3429, 0.4988], ["Se", "32h", 0.015, 0.0823, 0.7512]], "relaxed_in": "r²SCAN+rVV10", "starting_structure": "a measured one from the Crystallography Open Database", "before_relaxation": {"space_group": "Fddd", "origin_choice": 2, "cell": {"a": 12.736, "b": 21.336, "c": 21.579}, "sites": [["Eu", "8a", 0.125, 0.125, 0.125], ["Eu", "8b", 0.125, 0.125, 0.625], ["Eu", "16g", 0.125, 0.125, 0.3731], ["Ga", "32h", 0.0842, 0.3044, 0.2498], ["Ga", "32h", 0.1233, 0.2614, 0.7506], ["Se", "32h", 0.0012, 0.2502, 0.3352], ["Se", "32h", 0.0014, 0.2502, 0.665], ["Se", "32h", 0.0008, 0.3432, 0.4986], ["Se", "32h", 0.0148, 0.0813, 0.751]]}}, "values": {"volume_Å3_per_atom": 25.87, "density_g_per_cm3": 5.57, "formation_energy_eV_per_atom": -1.207, "cohesive_energy_eV_per_atom": 3.96, "band_gap_eV": 0.28, "least_direct_gap_eV": 0.28, "magnetic_order": "ferrimagnetic", "net_spin_moment_μB_per_formula_unit": 0.0, "largest_atomic_spin_moment_μB": 6.9}, "measured": ["Measured at an unlisted temperature: a = 12.736 Å, b = 21.336 Å and c = 21.579 Å (Revue de Chimie Minerale 18, 277, 1981; COD 1537039). The relaxed volume is 1.2% smaller. In the measured cell, the relaxed fractional coordinates put every atom within 0.03 Å of its measured place."], "notes_on_the_results": {"notes": ["Relaxed EuGa₂Se₄: space group Fddd, 56 atoms in the primitive cell, 25.87 Å³ per atom, 5.57 g/cm³", "Neighbours: Eu1, Eu2 and Eu3 have 8 Se at 3.17 to 3.22 Å. Ga1 and Ga2 have 4 Se at 2.38 to 2.44 Å [GaSe₄, with angles of 98 to 123°]. Se1 and Se2 have 2 Ga at 2.42 to 2.43 Å (81 to 82° apart) and 2 Eu at 3.19 to 3.22 Å. Se3 and Se4 have 2 Ga at 2.38 to 2.44 Å (111° apart) and 2 Eu at 3.17 to 3.18 Å. The shortest Ga–Ga distance is 3.15 Å and Eu–Ga 3.94 Å.", "Formation energy: −1.207 eV per atom, from distorted bcc Eu (space group Cmme, antiferromagnetic in r²SCAN+rVV10), α-Ga (space group Cmce) and trigonal Se (space group P3_121).", "Magnetism: undecided, since the lowest states are too close to rank with confidence. One has a net moment of 1.8 μB per formula unit, and the results here are for another, which is ferrimagnetic, with no net moment. Its opposed Eu moments are equal, as in an antiferromagnet, and it counts as ferrimagnetic only because no symmetry relates their sites. Spins are opposed in all of the Eu1–Eu3 pairs at 5.31 Å and in all of the Eu2–Eu3 pairs at 5.40 Å. The pairs that Se bridges at over 140° are Eu–Se–Eu at 6.19 Å (149 to 151°), all opposed. The moments within atomic spheres, whose radii are about 0.4 of each atom's shortest bond and so grow with it, are Eu1 6.89, Eu2 6.90, Eu3 −6.89 μB.", "This is the lowest state found from 46 collinear starts. On the structure relaxed from parallel spins, rougher runs with fewer k-points give the states these energies in meV per Eu, by the share of pairs that are opposed: this order (all of Eu1–Eu3 at 5.31 Å, all of Eu2–Eu3 at 5.40 Å, all of Eu1–Eu3 at 6.19 Å and all of Eu2–Eu3 at 6.19 Å), −0.5; all of Eu1–Eu3 at 5.31 Å, half of Eu2–Eu3 at 5.40 Å, all of Eu1–Eu3 at 6.19 Å and half of Eu2–Eu3 at 6.19 Å, −0.4; 3/4 of Eu1–Eu3 at 5.31 Å, 3/4 of Eu2–Eu3 at 5.40 Å, 3/4 of Eu1–Eu3 at 6.19 Å and 3/4 of Eu2–Eu3 at 6.19 Å, −0.4; parallel, 0. With the full k-points, and relaxed only where that promised a gain, this state lies 0.5 meV per Eu below parallel spins. Relaxing this order promised next to no gain, so its structure is the one to which the parallel start relaxed. In the rougher runs, an opposed order at 0.0 meV per Eu has a gap in r²SCAN+rVV10 that is 0.09 eV wider than parallel spins'. The list leaves out further states, from −0.4 up.", "Band gap (r²SCAN+rVV10): 0.28 eV, direct, at Γ. Both edges belong to the spin of the negative moments. But r²SCAN puts europium's filled 4f states too high, so the real gap may be much wider."], "on_the_method": {"caveats": ["Band gap (r²SCAN+rVV10): 0.28 eV, direct, at Γ. Both edges belong to the spin of the negative moments. But r²SCAN puts europium's filled 4f states too high, so the real gap may be much wider."]}}, "run_times": {"this_calculation": ["The learned potential PET-OMat, first guess at the structure, which DFT may not use (56 atoms): 11 s on 4 vCPUs (AMD EPYC).", "r²SCAN+rVV10 single point, 51 runs (spin-polarised): from 25 s (56 atoms, 2×2×2 k-mesh, light settings) to 4.4 min (56 atoms, 3×3×3 k-mesh) on 16 vCPUs, summing to 64 min.", "r²SCAN+rVV10 relaxation (56 atoms, 16 k-points, spin-polarised, 5 steps): 4.3 min on 16 vCPUs (Intel Xeon).", "r²SCAN+rVV10 single point with band energies, 3 runs (56 atoms, 3×3×3 k-mesh, spin-polarised): from 83 s (bands at 11 k-points) to 3.1 min (bands at 48 k-points) on 16 vCPUs (AMD EPYC), summing to 6.4 min.", "Together these used 20 vCPU-hours."]}}